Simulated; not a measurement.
{"material": "amorphous SiO₂/largely crystalline HfO₂ with an oxide layer of 50% Ge and 50% Ti", "family": "dipole layers between amorphous silica and largely crystalline hafnia", "design": {"dopant": "Ge", "codopant": "Ti", "share": 50}, "added_cations_1e14_per_cm2": {"Ge": 3.63, "Ti": 3.63}, "method": "Learned potentials made this structure. NEP89 quenched the two films, and PET-MAD relaxed them, and then, with every mass set to 25 u, melted the middle of the stack at 5000 K, held it at 3200 K for 4.5 ps, cooled it to 1400 K in 9 ps and then to 100 K, and relaxed it. r²SCAN at 500 eV (PAW, Γ point, dipole correction) then relaxed it for up to 12 steps, towards 0.12 eV/Å. Atoms tagged 0 stayed where the potentials put them, and those tagged 2 moved as one body. The undoped stacks' and crystalline oxides' values were calculated beforehand in the DFT code, with the same PAW files. A threshold shift is the vacuum step of a blank, which is the same stack with a layer of HfO₂, less this stack's.", "check_against_measurements": "This method missed its check: for six elements, differences between mean shifts were 0.32 V off, where 0.25 was allowed and predicting no change gives 0.44. That supports a large change's direction, and not its size. The other quantities are unchecked. No measured shift was compared for Ge. Measured with Ti alone, in other stacks: about +0.25 V for 1 nm of its oxide (Maeng et al., Applied Physics Letters 96, 082905, 2010).", "limits": "There is no silicon channel, gate metal or fixed charge, and the layer was put at the interface by hand. The potentials have no explicit long-range electrostatics. PET-MAD's energies favour large dipoles more than r²SCAN's do, so it probably exaggerates differences between layers. The slab's free faces can set its gap. The melt's height is fixed by an assumed volume for each oxide, which the added thickness mostly repeats.", "note": "This is one small glass. Its step scatters from glass to glass by 0.6 to 1.2 V, depending on the layer, so only the mean of many is a prediction. A state's shares are as the DFT code divides it among the atoms, and another division would give other shares.", "zero_of_the_shifts": "The blank only adds HfO₂ to HfO₂, which should shift nothing, yet its vacuum step lies 0.26 ± 0.05 V from that of the stack with no layer, for an unknown cause. So the zero of these shifts is unsure by about that much, and those from the blank were mostly more negative than the measured ones. This layer's mean shift is negative from the blank and positive from the stack with no layer, so the calculation doesn't show which way it moves a threshold.", "threshold_shift_of_all_cells_V": {"mean": -0.12, "standard_error": 0.07, "cells": 124, "mean_from_the_stack_with_no_layer": 0.134}, "r2SCAN": {"vacuum_step_hafnia_less_silica_eV": -1.543, "slab_gap_eV": 3.726, "highest_filled_state_shares": {"O": 0.94, "Si": 0.0, "Hf": 0.03, "Ti": 0.01, "Ge": 0.01}, "lowest_empty_state_shares": {"O": 0.24, "Si": 0.01, "Hf": 0.02, "Ti": 0.7, "Ge": 0.03}, "threshold_shift_V": -0.049, "largest_force_left_eV_per_angstrom": 0.063, "dopants": {"Ge": {"effective_coordination_number": 3.9, "oxygen_bond_angstrom": 1.757, "share_of_its_oxygens_on_Si": 0.07, "share_of_its_oxygens_on_Hf": 0.57}, "Ti": {"effective_coordination_number": 3.83, "oxygen_bond_angstrom": 1.833, "share_of_its_oxygens_on_Si": 0.12, "share_of_its_oxygens_on_Hf": 0.65}}, "Si_O_Si_bridges": 46, "oxygens_on_one_Si": 4, "O_O_bonds": 0}, "structure_from_the_learned_potentials": {"cell_angstrom": [10.5, 10.5, 29.0], "elements": "O O O Si O O Si O O Si Si Si O O Si Si O Si O Si O Si Si Si O O Si O Si O O O Si Si O O Si O O Si O O Si O O O O O O O O O O Si O Si Si O O Si O O O O O O O O Si O O O O O O O Hf Hf Hf Hf Hf Hf O Hf O Hf O O O O Hf O Hf O O O Hf O O Hf O O O O O O Hf Hf O O O O Hf Hf O O O O O O O O O O Hf O O O O O Hf Hf Hf Hf O Hf O Hf O O O O O Hf Ti Ge O O O O O O O Ti Ge O Ti Ge O O O Ge O O O O O Ti", "tags": "100100001000001110111101111100100010100001000010111100110001100001110101211222212111111212221122221122111111212121212111212221212211222212121221111111111111111111111111", "positions_angstrom": [[1.708, 10.066, 12.58], [1.394, 6.51, 7.444], [8.62, 4.161, 5.187], [0.373, 6.619, 11.101], [8.257, 10.079, 8.727], [5.277, 7.773, 5.659], [3.845, 8.242, 6.227], [9.301, 0.424, 6.625], [7.958, 9.055, 11.441], [4.896, 7.31, 8.937], [1.675, 0.043, 8.812], [8.517, 4.153, 8.315], [9.757, 8.275, 7.358], [2.667, 0.768, 7.775], [8.574, 10.125, 10.344], [7.116, 2.339, 10.998], [5.765, 2.357, 11.958], [6.628, 7.547, 6.513], [4.168, 6.008, 9.624], [2.894, 0.214, 11.748], [4.071, 2.29, 9.945], [7.317, 9.218, 12.938], [4.367, 3.67, 6.23], [4.813, 8.328, 11.751], [10.176, 9.984, 10.646], [9.749, 5.589, 11.645], [8.304, 4.968, 11.257], [0.349, 7.911, 12.092], [2.022, 5.938, 6.062], [6.277, 7.185, 8.079], [6.019, 8.276, 12.834], [3.202, 4.806, 6.095], [3.911, 0.792, 6.765], [8.727, 9.536, 7.276], [6.541, 2.653, 9.509], [3.847, 7.892, 7.831], [0.267, 9.532, 12.124], [3.892, 2.138, 5.807], [4.679, 3.568, 7.819], [0.535, 7.675, 8.165], [0.061, 2.708, 6.356], [8.197, 3.372, 11.582], [7.195, 4.681, 5.857], [7.486, 8.92, 6.445], [1.434, 8.998, 8.409], [0.747, 5.16, 5.345], [10.057, 10.131, 16.195], [3.81, 9.864, 5.984], [0.025, 7.104, 9.593], [7.887, 0.959, 10.892], [7.067, 0.211, 13.532], [3.187, 1.74, 12.23], [7.202, 4.192, 7.395], [10.064, 4.243, 6.006], [7.047, 5.649, 12.008], [3.431, 5.776, 11.076], [5.148, 2.332, 8.747], [7.341, 6.294, 5.796], [0.371, 0.977, 8.611], [4.219, 2.739, 11.494], [2.406, 0.125, 10.223], [2.702, 7.331, 5.472], [9.688, 4.899, 7.458], [8.979, 2.593, 8.432], [5.714, 4.137, 5.379], [1.814, 5.852, 11.042], [3.9, 4.324, 11.678], [8.234, 5.009, 9.635], [9.943, 1.676, 7.48], [3.901, 7.019, 12.013], [5.21, 1.019, 7.761], [4.195, 9.798, 11.987], [9.916, 0.72, 23.813], [6.524, 1.011, 16.464], [9.924, 6.938, 19.693], [1.167, 3.113, 21.797], [2.92, 4.53, 22.278], [1.167, 1.868, 23.385], [8.173, 7.112, 23.388], [6.434, 1.836, 14.662], [6.419, 4.532, 22.278], [8.092, 3.045, 19.698], [4.451, 1.907, 14.814], [8.093, 8.092, 19.661], [1.769, 2.701, 15.591], [4.642, 8.333, 19.615], [9.94, 3.832, 20.181], [8.178, 8.362, 21.806], [8.144, 9.437, 18.142], [1.169, 5.641, 21.998], [9.92, 9.777, 22.291], [1.17, 8.362, 21.805], [1.284, 3.043, 19.729], [9.94, 9.533, 20.078], [9.923, 8.409, 23.768], [2.918, 8.411, 23.761], [8.168, 1.866, 23.383], [2.917, 3.163, 23.753], [8.234, 4.387, 18.236], [9.806, 5.856, 17.765], [9.918, 3.162, 23.758], [4.668, 0.392, 21.994], [8.547, 1.429, 18.636], [6.195, 5.502, 16.755], [6.486, 4.278, 20.169], [1.245, 9.414, 18.155], [2.966, 5.673, 18.295], [2.812, 0.394, 18.518], [4.67, 5.645, 21.99], [3.768, 2.222, 17.729], [6.416, 3.162, 23.749], [2.834, 4.365, 20.12], [2.916, 9.779, 22.287], [6.59, 0.296, 18.263], [2.923, 5.968, 23.806], [6.206, 1.871, 19.456], [8.171, 0.389, 21.999], [9.608, 7.48, 16.334], [2.858, 5.208, 16.313], [2.869, 9.537, 20.155], [2.918, 0.722, 23.809], [8.566, 1.82, 14.911], [1.166, 0.39, 22.0], [4.666, 3.118, 21.795], [6.418, 9.78, 22.287], [6.229, 6.996, 19.669], [6.42, 5.968, 23.806], [6.474, 9.49, 20.152], [8.174, 3.113, 21.797], [8.171, 5.642, 21.994], [9.921, 0.06, 18.232], [4.575, 3.06, 19.62], [4.667, 1.868, 23.379], [4.671, 7.115, 23.385], [9.919, 5.967, 23.811], [9.92, 4.528, 22.283], [6.49, 8.183, 16.175], [1.17, 7.114, 23.389], [4.732, 4.748, 18.54], [6.421, 8.41, 23.758], [2.945, 7.069, 19.803], [4.669, 8.367, 21.802], [6.416, 0.722, 23.807], [1.144, 8.067, 19.7], [0.845, 8.453, 16.392], [8.034, 7.581, 15.56], [4.701, 9.965, 18.366], [1.796, 8.157, 15.132], [1.199, 4.34, 18.131], [10.34, 4.908, 16.033], [8.293, 8.736, 14.208], [5.238, 8.3, 10.176], [6.483, 3.777, 14.247], [9.035, 0.194, 14.697], [1.413, 4.263, 16.235], [1.164, 6.945, 17.807], [6.631, 5.477, 18.5], [3.248, 1.808, 16.02], [4.215, 7.296, 17.583], [7.886, 6.11, 14.676], [9.871, 10.395, 13.15], [5.243, 6.876, 16.202], [0.869, 1.442, 18.604], [8.011, 6.786, 18.072], [5.002, 6.377, 14.552], [2.986, 1.801, 20.039], [2.657, 0.25, 16.492], [6.456, 5.466, 13.801]]}, "structure_after_r2SCAN": {"cell_angstrom": [10.5, 10.5, 29.0], "elements": "O O O Si O O Si O O Si Si Si O O Si Si O Si O Si O Si Si Si O O Si O Si O O O Si Si O O Si O O Si O O Si O O O O O O O O O O Si O Si Si O O Si O O O O O O O O Si O O O O O O O Hf Hf Hf Hf Hf Hf O Hf O Hf O O O O Hf O Hf O O O Hf O O Hf O O O O O O Hf Hf O O O O Hf Hf O O O O O O O O O O Hf O O O O O Hf Hf Hf Hf O Hf O Hf O O O O O Hf Ti Ge O O O O O O O Ti Ge O Ti Ge O O O Ge O O O O O Ti", "tags": "100100001000001110111101111100100010100001000010111100110001100001110101211222212111111212221122221122111111212121212111212221212211222212121221111111111111111111111111", "positions_angstrom": [[1.63, 10.113, 12.597], [1.394, 6.51, 7.444], [8.62, 4.161, 5.187], [0.354, 6.548, 11.062], [8.257, 10.079, 8.727], [5.277, 7.773, 5.659], [3.845, 8.242, 6.227], [9.301, 0.424, 6.625], [7.925, 8.893, 11.401], [4.896, 7.31, 8.937], [1.675, 0.043, 8.812], [8.517, 4.153, 8.315], [9.757, 8.275, 7.358], [2.667, 0.768, 7.775], [8.524, 10.039, 10.357], [7.103, 2.261, 10.982], [5.739, 2.311, 11.911], [6.628, 7.547, 6.513], [4.177, 5.992, 9.61], [2.849, 0.209, 11.768], [4.046, 2.286, 9.917], [7.272, 8.95, 12.899], [4.367, 3.67, 6.23], [4.708, 8.288, 11.735], [10.124, 9.947, 10.678], [9.695, 5.572, 11.65], [8.284, 4.872, 11.255], [0.429, 7.845, 12.04], [2.022, 5.938, 6.062], [6.277, 7.185, 8.079], [5.925, 8.097, 12.782], [3.202, 4.806, 6.095], [3.911, 0.792, 6.765], [8.727, 9.536, 7.276], [6.553, 2.609, 9.494], [3.847, 7.892, 7.831], [0.247, 9.451, 12.125], [3.892, 2.138, 5.807], [4.679, 3.568, 7.819], [0.535, 7.675, 8.165], [0.061, 2.708, 6.356], [8.247, 3.257, 11.526], [7.195, 4.681, 5.857], [7.486, 8.92, 6.445], [1.434, 8.998, 8.409], [0.747, 5.16, 5.345], [9.874, 9.602, 16.213], [3.81, 9.864, 5.984], [0.001, 7.075, 9.572], [7.778, 0.826, 10.945], [7.026, -0.086, 13.57], [3.164, 1.738, 12.216], [7.202, 4.192, 7.395], [10.064, 4.243, 6.006], [6.963, 5.421, 12.002], [3.384, 5.734, 11.027], [5.148, 2.332, 8.747], [7.341, 6.294, 5.796], [0.371, 0.977, 8.611], [4.202, 2.716, 11.465], [2.386, 0.097, 10.235], [2.702, 7.331, 5.472], [9.688, 4.899, 7.458], [8.979, 2.593, 8.432], [5.714, 4.137, 5.379], [1.764, 5.726, 10.952], [3.907, 4.308, 11.664], [8.216, 4.987, 9.641], [9.943, 1.676, 7.48], [3.739, 7.019, 11.954], [5.21, 1.019, 7.761], [4.128, 9.762, 12.033], [9.699, 0.107, 23.77], [6.36, 0.512, 16.503], [9.72, 6.348, 19.625], [0.95, 2.5, 21.754], [2.702, 3.917, 22.236], [0.95, 1.254, 23.342], [7.956, 6.499, 23.346], [6.308, 1.436, 14.75], [6.202, 3.918, 22.235], [7.871, 2.486, 19.654], [4.32, 1.38, 14.828], [7.881, 7.499, 19.616], [1.582, 2.132, 15.525], [4.424, 7.757, 19.575], [9.726, 3.275, 20.126], [7.961, 7.748, 21.763], [7.943, 8.855, 18.118], [0.952, 5.028, 21.955], [9.703, 9.163, 22.248], [0.953, 7.749, 21.762], [1.071, 2.479, 19.678], [9.736, 8.928, 20.052], [9.706, 7.796, 23.725], [2.701, 7.797, 23.718], [7.951, 1.252, 23.34], [2.7, 2.55, 23.711], [7.999, 3.799, 18.161], [9.582, 5.29, 17.702], [9.7, 2.548, 23.716], [4.451, -0.221, 21.952], [8.338, 0.831, 18.681], [5.976, 5.004, 16.672], [6.265, 3.715, 20.118], [1.042, 8.844, 18.13], [2.763, 5.102, 18.204], [2.599, -0.177, 18.483], [4.453, 5.032, 21.947], [3.54, 1.682, 17.696], [6.199, 2.549, 23.706], [2.625, 3.793, 20.062], [2.699, 9.166, 22.245], [6.391, -0.278, 18.269], [2.706, 5.355, 23.764], [5.99, 1.31, 19.429], [7.953, -0.225, 21.956], [9.398, 6.967, 16.315], [2.64, 4.653, 16.22], [2.648, 8.949, 20.115], [2.701, 0.109, 23.767], [8.433, 1.434, 15.094], [0.949, -0.223, 21.957], [4.449, 2.505, 21.752], [6.201, 9.166, 22.244], [6.001, 6.421, 19.593], [6.203, 5.355, 23.763], [6.265, 8.895, 20.118], [7.957, 2.5, 21.754], [7.954, 5.028, 21.952], [9.715, -0.518, 18.245], [4.36, 2.495, 19.568], [4.45, 1.255, 23.336], [4.454, 6.501, 23.342], [9.702, 5.353, 23.768], [9.703, 3.915, 22.24], [6.332, 7.719, 16.134], [0.953, 6.5, 23.347], [4.525, 4.173, 18.456], [6.204, 7.797, 23.716], [2.745, 6.484, 19.727], [4.452, 7.754, 21.76], [6.199, 0.108, 23.765], [0.945, 7.475, 19.652], [0.64, 7.903, 16.354], [7.871, 7.166, 15.475], [4.494, 9.402, 18.35], [1.545, 7.65, 15.047], [1.012, 3.751, 18.053], [10.126, 4.354, 15.975], [8.192, 8.358, 14.167], [5.176, 8.315, 10.175], [6.34, 3.364, 14.287], [8.914, -0.172, 14.762], [1.198, 3.696, 16.156], [0.96, 6.375, 17.746], [6.407, 4.905, 18.421], [3.064, 1.256, 15.986], [4.004, 6.762, 17.502], [7.724, 5.68, 14.627], [9.779, 10.128, 13.214], [5.079, 6.415, 16.138], [0.653, 0.866, 18.586], [7.802, 6.204, 18.034], [4.875, 5.996, 14.457], [2.778, 1.228, 19.997], [2.484, -0.309, 16.452], [6.304, 5.036, 13.742]]}, "run_times": ["melt and quench of 2 cells with the learned potential PET-MAD, 64 runs (168 atoms): 2,103 to 5,665 s each on 4 vCPUs (AMD EPYC, Intel Xeon).", "r²SCAN relaxation, 126 runs (168 atoms): 106 to 608 s each on 16 vCPUs (AMD EPYC, Intel Xeon).", "HSE06 single point, 4 runs (168 atoms): 455 to 755 s each on 16 vCPUs (AMD EPYC)."]}